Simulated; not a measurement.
{"formula": "Mg6PtAg", "space_group": "R-3m", "property": "Bader charges", "method": {"name": "r²SCAN, with Bader's analysis of the density", "program": "our DFT code", "known_error": "In our tests on over 100 crystals, our DFT code's and VASP's mean charges of an element differed by 0.01 e in the median, and by about 0.3 e at most, in perchlorates, where our DFT code's match a calculation with all the electrons."}, "notes": ["Sites are numbered by element in the order of the structure's list, and are given only where an element's atoms differ by 0.05 e or more.", "A Bader charge is not an oxidation state: in a salt it's usually smaller, and in an alloy it also counts how the atoms share the space.", "Our own script averages the atoms' charges, and gives any maximum of the density on a bond between two like atoms of a non-metal or metalloid to those atoms.", "Electrons between the atoms, as in an electride, count as an atom's unless the density has a maximum there.", "The values leave out spin–orbit coupling."], "structure": {"cell": {"a": 4.696, "c": 23.092}, "sites": [["Mg", "6c", 0, 0, 0.1221], ["Mg", "6c", 0, 0, 0.2513], ["Mg", "6c", 0, 0, 0.3723], ["Pt", "3a", 0, 0, 0], ["Ag", "3b", 0, 0, 0.5]], "relaxed_in": "r²SCAN", "starting_structure": "a calculated one from the Alexandria database"}, "values": {"mean_charges_e": {"Mg": 1.41, "Pt": -4.87, "Ag": -3.57}, "charges_of_unlike_sites_e": {"Mg1": 1.47, "Mg2": 1.24, "Mg3": 1.51}, "mean_basin_volumes_Å3": {"Mg": 7.5, "Pt": 54.5, "Ag": 47.6}}, "ground_state": {"method": "r²SCAN", "program": "our DFT code", "energy_above_hull_meV_per_atom": 70, "magnetic_order": "none"}, "run_times": {"this_property": ["Our DFT code, r²SCAN single point with Bader charges (8 atoms, 784 k-points): 11 s on 4 vCPUs (AMD EPYC)."]}}